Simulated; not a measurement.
{"formula": "CoSe2", "space_group": "C2/m", "property": "magnetic ground state among collinear orders", "method": {"name": "r²SCAN", "program": "dft", "known_error": "On metals of V to Ni other than oxides and halides in our tests, it told rightly whether a magnet has a net moment or is an antiferromagnet in 82 of 96, made strong magnets' net moments 14% too large on average, and gave moments to 13 of 22 that have no magnetic order. Its competing phases and elements may have used any of our builds. Put on one zero, their energies agreed within 0.13 meV per atom in nine of ten, but about one magnetic run in fifty ended in another state."}, "notes": ["The moments are spins alone, and a site's is that within a sphere whose radius is about 0.4 of its atom's shortest bond.", "A label such as Co1 counts that element's sites, in the structure's order.", "Plain r²SCAN's moments in the antiferromagnetic metals that we tested were about right where the measured ones are large, but 1 to 2 μB too high where those are about 2 μB or less. Plain r²SCAN also gives moments, small or large, to many metals that have no magnetic order.", "Without a U, r²SCAN can turn an insulating sulfide or selenide with moments into a metal, as r²SCAN did GaV₄S₈ in our tests, though most such metals had no gap in HSE06 either."], "caution": "Some of these results are doubtful; see the notes after them.", "values": {"magnetic_order": "antiferromagnetic", "kind_of_order_is_decided_in_this_method": false, "net_moment_μB_per_formula_unit": 0.0, "site_moments_μB": {"Co1": [0.58, -0.58], "Co2": [0.08, -0.08]}, "list_of_orders": [{"order": "the ground state's order (spins opposed in none of the Co1–Co1 pairs at 3.55 Å, none at 4.89 Å and all at 9.08 Å)", "energy_meV_per_magnetic_atom": -3.1}, {"order": "parallel spins", "energy_meV_per_magnetic_atom": 0}, {"order": "spins opposed in none of the Co1–Co1 pairs at 3.55 Å, all at 4.89 Å and all at 9.08 Å", "energy_meV_per_magnetic_atom": 10.5}, {"order": "spins opposed in none of the Co1–Co1 pairs at 3.55 Å, all at 4.89 Å and none at 9.08 Å", "energy_meV_per_magnetic_atom": 10.8}, {"order": "spins opposed in all of the Co1–Co1 pairs at 3.55 Å, all at 4.89 Å and half at 9.08 Å (0.5 μB on Co)", "energy_meV_per_magnetic_atom": 15.2}]}, "structure": {"cell": {"a": 17.817, "b": 3.55, "c": 4.891, "beta": 90.36}, "sites": [["Co", "2a", 0, 0, 0], ["Co", "4i", 0.3414, 0, 0.4811], ["Se", "4i", 0.1207, 0, 0.7991], ["Se", "4i", 0.2153, 0, 0.2713], ["Se", "4i", 0.4569, 0, 0.7077]], "relaxed_in": "r²SCAN", "starting_structure": "a calculated one from the Open Quantum Materials Database"}, "ground_state": {"method": "r²SCAN", "program": "dft", "energy_above_hull_meV_per_atom": 20}, "notes_on_the_results": {"notes": ["By their coarse meshes of k-points, the list's energies can be several meV off.", "The crystal lies 20 meV per atom above another structure of this formula, one from the Materials Project in space group Pnnm.", "The magnetic order is undecided, since the lowest states are too close to rank with confidence. The values are for one of them. Spins are parallel out to 8.62 Å, and opposed in all of the Co1–Co1 pairs at 9.08 Å and in none at 9.78 Å. The spins form alternating (100) layers, 8.9 Å apart.", "This is the lowest state found from 18 collinear starts. The list's distances and energies, per magnetic atom, are from rougher runs with fewer k-points, on the structure relaxed from parallel spins. With the full k-points, and relaxed only where that promised a gain, this state lies 2.9 meV per magnetic atom below parallel spins. Relaxing this order promised next to no gain, so its structure is the one to which the parallel start relaxed. The list leaves out further states, from +15.6 up. The atoms that count as magnetic here are 1/3 of the Co."]}}